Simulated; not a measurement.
{"formula": "Sr6Te3SeS2", "space_group": "C2/m", "property": "band gap under pressure", "method": {"name": "r²SCAN+rVV10, from cells of slightly less and more volume with the shape and atoms relaxed, at 0 K", "program": "dft", "known_error": "In our tests of r²SCAN on nine mostly stiff crystals without moments, the gap's dE/d ln V was on average 1.0 eV from the measured one and its dE/dP 7 meV per GPa, though a soft crystal's error per GPa can be many times that."}, "notes": ["The slopes leave out spin–orbit coupling, which can change them.", "The remaining notes are on the crystal's structure and ground state.", "The gap in r²SCAN+rVV10 is typically 20 to 30% too narrow, by our tests.", "With spin–orbit coupling a gap in r²SCAN+rVV10 is usually too narrow, so it needn't be nearer the real one than the gap without."], "values": {"gap_slope_with_pressure_meV_per_GPa": -62.9, "gap_slope_with_log_volume_eV": 2.71, "least_direct_gap_slope_with_log_volume_eV": 1.8, "hydrostatic_bulk_modulus_GPa": 43.0}, "structure": {"cell": {"a": 7.793, "b": 13.497, "c": 7.841, "beta": 109.35}, "sites": [["Sr", "4i", 0.2371, 0, 0.7283], ["Sr", "8j", 0.246, 0.3304, 0.7295], ["Te", "2a", 0, 0, 0], ["Te", "4g", 0, 0.3351, 0], ["Se", "2d", 0, 0.5, 0.5], ["S", "4h", 0, 0.1668, 0.5]], "relaxed_in": "r²SCAN+rVV10", "starting_structure": "a calculated one from the Alexandria database"}, "ground_state": {"method": "r²SCAN+rVV10", "program": "dft", "energy_above_hull_meV_per_atom": 35, "band_gap_eV": 2.03, "band_gap_with_spin_orbit_eV": 1.79, "magnetic_order": "none"}, "notes_on_the_results": {"notes": ["With 2% less and more volume (steps of 0.02 in ln V), and the shape and atoms relaxed, the pressure changes by +0.90 and −0.82 GPa, which is a bulk modulus of 43.0 GPa. Each 1% of volume changes a by 0.34%, b by 0.34% and c by 0.33%, and the angles too.", "The r²SCAN+rVV10 gap changes by −55 meV when squeezed and by +53 meV when stretched, so dE/d ln V is 2.71 eV and dE/dP is −62.9 meV per GPa.", "The least direct gap changes by −37 meV when squeezed and by +35 meV when stretched, so its dE/d ln V is 1.80 eV and its dE/dP is −41.8 meV per GPa."]}, "run_times": {"this_property": ["r²SCAN+rVV10 relaxation in a fixed cell, 7 runs (12 atoms, 96 k-points): from 12 s (1 step) to 28 s (3 steps) on 16 vCPUs (AMD EPYC), summing to 2.1 min.", "r²SCAN+rVV10 single point with band energies, 3 runs (12 atoms, 3×3×3 k-mesh): from 9 s (bands at 44 k-points) to 10 s (bands at 49 k-points) on 16 vCPUs (AMD EPYC), summing to 29 s.", "Together these used 41 vCPU-minutes."]}}